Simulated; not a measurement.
{"material": "amorphous Ti₆₅Hf₂₃Nb₁₂ oxide", "family": "optical oxide films and glasses", "design": {"base": "Ti", "second": "Nb", "second_percent": 12, "third": "Hf", "third_percent": 23, "fourth": null, "fourth_percent": 0}, "nominal_atomic_percent": {"Hf": 7.52, "Nb": 3.92, "O": 67.32, "Ti": 21.24}, "method": "One cell of this glass, which learned potentials quenched from the melt and DFT then relaxed. One cell's values scatter about the glass's. Springs kept the hot anions from pairing. So fast a quench leaves more disorder than a real glass has, and the composition may really crystallise or unmix. VASP then calculated the cells in r²SCAN+rVV10 at one k-point, without spin. A cell counts as relaxed if no force is over 0.15 eV/Å. A learned potential proposes how the ions follow a strain or a field, and directions in which it slides are pinned. That can leave one cell's modulus a fifth too high. The moduli are Voigt's averages, an upper bound. Neighbours are counted within 1.32 times the cation's usual distance to its three nearest anions, and their means are over the cations. The mean bond length averages each kind of bond's median. The formation energy is from the elements' crystals and molecules, whose runs had their own cutoff and k-meshes, with no correction. The electrons' responses are plain r²SCAN's. The spectrum is of independent electrons on a finer mesh, with the empty bands raised by HSE06's shift. Tauc's line is fitted where α is 30,000 to 200,000 per cm, and no gap is given where it ends well below the cells' lowest transitions. The index is at 633 nm, from ε∞ in a finite field, with that spectrum's dispersion.", "check_against_measurements": {"summary": "Against measurements on dense films and bulk glasses of oxides and oxynitrides, this method's mean error, and its root-mean-square error in a change, were: density 1% low and 5% (45 cases); Young's modulus 18% low and 21% (29 cases); index 1% high and 3% (34 cases); dielectric constant κ 3% low and 37% (76 cases); Tauc gap 13% low and 23% (31 cases, and 1 with no value). Over amorphous materials of all sorts, they were 1% high and 2% for 50 bond lengths, and 1% high and 13% for 53 coordination numbers. No formation energy or thermal conductivity was compared.", "properties": {"density": {"bar": "met", "least_change_taken_as_resolved": "12%"}, "Young's modulus": {"bar": "missed, with an error in a change of 21% (23% among films), against a bar of 11% and 64% for predicting no change", "least_change_taken_as_resolved": "26%"}, "refractive index": {"bar": "missed, with an error in a change of 4.1% among films, against a bar of 3.5% and 19% for predicting no change", "least_change_taken_as_resolved": "7%"}, "dielectric constant κ": {"bar": "missed, with an error in a change of 37% (45% among films), against a bar of 15% and 90% for predicting no change", "least_change_taken_as_resolved": "57%"}, "Tauc gap": {"bar": "missed, with an error in a change of 23%, against a bar of 9% and 39% for predicting no change", "least_change_taken_as_resolved": "26%"}, "mean bond length": {"bar": "missed, with an error in a change of 2.7% among films, against a bar of 2% and 22% for predicting no change", "least_change_taken_as_resolved": "4%"}, "mean coordination number": {"bar": "missed, with an error in a change of 13% (15% among films), against a bar of 10% and 69% for predicting no change", "least_change_taken_as_resolved": "17%"}}}, "atoms_in_the_cell": {"Hf": 7, "Nb": 4, "O": 66, "Ti": 21}, "density_g_per_cm3": 5.477, "youngs_modulus_gpa": 138.634, "mean_coordination": 6.156, "mean_bond_length_angstrom": 2.0, "formation_energy_ev_per_atom": -3.341, "static_dielectric_constant": 27.209, "refractive_index": 2.386, "tauc_gap_ev": 4.039, "bulk_modulus_gpa": 111.702, "shear_modulus_gpa": 53.603, "electronic_dielectric_constant": 5.379, "hse06_gap_between_levels_at_gamma_ev": 4.078, "failures": [], "structure_from_the_learned_potential": {"cubic_cell_side_angstrom": 10.404, "positions_angstrom": {"Hf": [[1.949, 1.802, 4.995], [0.281, 5.2, 6.183], [5.282, 5.514, 9.383], [2.974, 9.579, 3.199], [9.834, 7.543, 8.486], [9.124, 2.432, 6.761], [4.725, 10.383, 6.952]], "Nb": [[2.555, 7.787, 7.654], [3.788, 4.721, 4.98], [5.48, 7.991, 4.847], [0.312, 3.225, 9.535]], "O": [[0.652, 8.978, 7.211], [5.06, 4.65, 3.213], [3.741, 3.041, 1.272], [7.054, 9.171, 1.029], [0.756, 5.003, 10.155], [9.359, 9.809, 1.924], [8.106, 8.472, 7.956], [1.032, 6.428, 7.715], [4.643, 9.901, 2.032], [8.696, 4.188, 5.48], [9.436, 9.138, 4.974], [2.407, 6.226, 1.484], [1.49, 10.146, 4.519], [0.246, 6.558, 4.634], [6.118, 3.78, 10.122], [5.48, 7.663, 2.974], [4.562, 4.032, 8.12], [7.402, 1.105, 10.236], [4.324, 9.467, 4.781], [6.763, 8.925, 5.918], [3.078, 9.557, 8.358], [7.866, 4.455, 2.619], [9.005, 6.268, 6.95], [7.731, 6.754, 1.75], [8.352, 0.49, 7.082], [1.803, 7.943, 3.366], [2.349, 5.125, 6.016], [3.264, 1.262, 3.377], [4.634, 1.673, 8.193], [5.244, 6.018, 1.146], [3.726, 0.947, 0.043], [8.871, 3.974, 0.018], [9.317, 1.949, 8.871], [9.29, 9.274, 9.803], [2.361, 7.864, 5.842], [2.103, 2.805, 8.932], [1.723, 10.148, 1.586], [5.948, 7.512, 9.715], [1.163, 0.293, 9.418], [10.186, 7.016, 1.841], [3.498, 4.774, 10.221], [0.602, 1.843, 3.324], [4.5, 6.502, 5.246], [6.445, 6.113, 7.663], [10.277, 3.886, 7.705], [1.429, 7.894, 9.576], [3.69, 8.366, 0.427], [0.554, 2.192, 0.671], [10.319, 4.612, 2.586], [2.865, 0.671, 6.471], [4.686, 8.253, 7.037], [7.203, 10.193, 3.609], [5.839, 4.328, 5.749], [9.04, 6.726, 10.103], [3.541, 6.551, 8.682], [7.282, 3.087, 7.727], [5.911, 1.276, 6.013], [6.177, 9.915, 8.461], [7.076, 6.428, 4.615], [3.685, 2.904, 5.521], [0.521, 1.399, 6.595], [2.609, 4.831, 3.414], [6.123, 1.76, 2.12], [0.533, 3.413, 5.057], [8.828, 1.86, 2.248], [8.717, 1.702, 4.857]], "Ti": [[7.588, 2.849, 9.656], [4.404, 1.384, 1.888], [6.342, 8.027, 7.989], [2.13, 6.198, 10.084], [6.589, 5.72, 2.833], [1.018, 6.219, 2.92], [7.468, 0.513, 1.98], [3.776, 4.823, 1.81], [5.341, 8.153, 1.08], [9.474, 3.034, 3.694], [2.59, 9.897, 10.295], [5.505, 2.856, 6.864], [8.07, 10.225, 5.222], [8.777, 8.312, 0.953], [1.427, 0.21, 7.649], [0.787, 8.478, 4.978], [3.809, 2.819, 9.494], [7.998, 10.305, 8.796], [7.434, 5.437, 6.122], [0.154, 0.891, 1.855], [9.086, 5.402, 1.332]]}}, "structure_relaxed_by_dft": {"cubic_cell_side_angstrom": 10.374, "positions_angstrom": {"Hf": [[1.95, 1.794, 4.965], [0.31, 5.177, 6.194], [5.272, 5.504, 9.328], [3.004, 9.526, 3.179], [9.838, 7.541, 8.468], [9.083, 2.417, 6.752], [4.724, 10.357, 6.921]], "Nb": [[2.593, 7.767, 7.609], [3.799, 4.717, 4.974], [5.482, 7.97, 4.852], [0.313, 3.173, 9.513]], "O": [[0.639, 8.928, 7.167], [5.014, 4.643, 3.213], [3.68, 3.041, 1.28], [7.035, 9.152, 1.03], [0.723, 4.938, 10.163], [9.331, 9.748, 1.96], [8.1, 8.457, 7.968], [1.072, 6.365, 7.779], [4.682, 9.916, 2.019], [8.688, 4.184, 5.458], [9.389, 9.148, 4.961], [2.366, 6.196, 1.434], [1.503, 10.099, 4.483], [0.264, 6.542, 4.643], [5.989, 3.683, 10.067], [5.373, 7.631, 2.961], [4.544, 4.042, 8.045], [7.376, 1.092, 10.255], [4.325, 9.452, 4.767], [6.73, 8.911, 5.95], [3.09, 9.533, 8.331], [7.803, 4.447, 2.578], [9.016, 6.277, 6.934], [7.679, 6.749, 1.723], [8.336, 0.474, 7.07], [1.803, 7.907, 3.336], [2.361, 5.117, 6.025], [3.261, 1.25, 3.371], [4.606, 1.675, 8.129], [5.238, 5.957, 1.129], [3.728, 0.956, 0.031], [8.794, 3.955, 0.007], [9.256, 1.899, 8.853], [9.302, 9.265, 9.802], [2.355, 7.852, 5.808], [2.105, 2.805, 8.919], [1.736, 10.126, 1.579], [5.936, 7.488, 9.691], [1.176, 0.323, 9.354], [10.133, 6.986, 1.856], [3.482, 4.765, 10.161], [0.597, 1.835, 3.33], [4.508, 6.478, 5.267], [6.445, 6.112, 7.625], [10.232, 3.861, 7.696], [1.458, 7.899, 9.555], [3.682, 8.36, 0.469], [0.5, 2.141, 0.68], [10.267, 4.582, 2.582], [2.861, 0.656, 6.428], [4.666, 8.229, 7.01], [7.137, 10.136, 3.605], [5.865, 4.319, 5.714], [9.036, 6.703, 10.078], [3.566, 6.54, 8.655], [7.25, 3.075, 7.711], [5.939, 1.255, 5.975], [6.17, 9.902, 8.443], [7.065, 6.441, 4.577], [3.702, 2.893, 5.493], [0.513, 1.39, 6.555], [2.583, 4.852, 3.416], [6.106, 1.821, 2.134], [0.551, 3.411, 5.052], [8.792, 1.838, 2.27], [8.673, 1.702, 4.854]], "Ti": [[7.521, 2.826, 9.64], [4.394, 1.401, 1.893], [6.344, 8.03, 7.976], [2.092, 6.149, 9.992], [6.534, 5.702, 2.797], [1.039, 6.205, 2.92], [7.403, 0.532, 1.981], [3.736, 4.814, 1.791], [5.346, 8.138, 1.088], [9.469, 3.04, 3.676], [2.594, 9.873, 10.253], [5.5, 2.852, 6.81], [8.006, 10.242, 5.21], [8.757, 8.266, 0.97], [1.423, 0.204, 7.592], [0.747, 8.462, 4.968], [3.836, 2.822, 9.456], [8.013, 10.29, 8.8], [7.445, 5.449, 6.083], [0.146, 0.842, 1.877], [9.05, 5.382, 1.316]]}}, "run_times": ["melt and quench on the learned potential PET-MAD-S 1.6 (with VASP's single points, to correct its pressure), 6 runs (98 to 101 atoms): 3,527 to 4,049 s each on 4 vCPUs (Intel Xeon).", "r²SCAN+rVV10 relaxation in VASP, 6 runs (98 to 101 atoms): 466 to 4,098 s each on 16 vCPUs (AMD EPYC, Intel Xeon).", "r²SCAN response to a field in VASP, 4 runs (98 to 101 atoms): 1,059 to 1,746 s each on 16 vCPUs (AMD EPYC, Intel Xeon).", "r²SCAN+rVV10 force constants in VASP, 4 runs (98 to 101 atoms): 659 to 1,188 s each on 16 vCPUs (AMD EPYC, Intel Xeon).", "r²SCAN+rVV10 elastic constants in VASP, 6 runs (98 to 101 atoms): 1,064 to 2,760 s each on 16 vCPUs (AMD EPYC, Intel Xeon).", "HSE06 levels in VASP, 4 runs (98 to 101 atoms): 210 to 270 s each on 16 vCPUs (AMD EPYC, Intel Xeon).", "r²SCAN optical spectrum in VASP, 4 runs (98 to 101 atoms): 622 to 1,339 s each on 16 vCPUs (AMD EPYC, Intel Xeon)."]}